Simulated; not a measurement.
{"formula": "Ta5Ni", "space_group": "C2/m", "property": "electric field gradients and quadrupole couplings", "method": {"name": "r²SCAN", "program": "our DFT code", "known_error": "In our tests on 74 crystals, 83 quadrupole couplings of various elements lay typically 10% from the measured ones, and within 25% four times in five, though small ones can be far off."}, "notes": ["The gradients are for atoms at rest. Vzz is the tensor's principal value of largest size. A coupling is the size of eQVzz/h, for the isotope's tabulated quadrupole moment Q (Stone, IAEA, INDC(NDS)-0833, 2021). A site's number counts its element's sites in the structure's order.", "Spin–orbit coupling is left out, which can move the gradients at and beside Ta. In our tests it moved some heavy elements' by next to nothing, and Bi's in Bi₂Se₃ by over half.", "The gradient at Ni is less sure than the known error says. In our repeats of gradients over 0.3 × 10²¹ V/m² that passed our other checks, our DFT code's and VASP's sizes differed by over a quarter at 17 of 48 sites of Ni and 12 of 44 of Ir, against 4% of all others."], "caution": "Some of these results are doubtful; see the notes after them.", "structure": {"cell": {"a": 10.256, "b": 3.315, "c": 6.267, "beta": 108.3}, "sites": [["Ta", "2a", 0, 0, 0], ["Ta", "4i", 0.3362, 0, 0.1735], ["Ta", "4i", 0.3387, 0, 0.6654], ["Ni", "2c", 0, 0, 0.5]], "relaxed_in": "r²SCAN", "starting_structure": "a calculated one from the Alexandria database"}, "values": {"sites": {"Ta1": {"Vzz_1e21_V_per_m2": 25.9, "asymmetry": 0.05, "isotope": "181Ta", "quadrupole_coupling_size_MHz": 1988, "highest_NQR_line_MHz": 426}, "Ta2": {"Vzz_1e21_V_per_m2": -7.07, "asymmetry": 0.51, "isotope": "181Ta", "quadrupole_coupling_size_MHz": 542, "highest_NQR_line_MHz": 113}, "Ta3": {"Vzz_1e21_V_per_m2": 10.6, "asymmetry": 0.05, "isotope": "181Ta", "quadrupole_coupling_size_MHz": 811, "highest_NQR_line_MHz": 174}, "Ni": {"Vzz_1e21_V_per_m2": -2.73, "asymmetry": 0.64, "Vzz_axis": "at 53° to its shortest bond (to Ta)", "isotope": "61Ni", "quadrupole_coupling_size_MHz": 10.7, "highest_NQR_line_MHz": 5.69}}}, "ground_state": {"method": "r²SCAN", "program": "our DFT code", "energy_above_hull_meV_per_atom": 108, "magnetic_order": "none"}, "notes_on_the_results": {"notes": ["By Löwdin's projections, Ni's d orbitals hold 8.75 electrons, and dxy + dx²−y² − (dxz + dyz)/2 − dz² is −0.04, with z along the axis of Vzz. These counts move charge from anions to cations, so they compare only between sites with like neighbours, and to about 0.03 electron. A positive imbalance makes Vzz more positive, but uneven p orbitals, which aren't counted, often outweigh it.", "At Ta1, Ta2 and Ta3, a coarser mesh of k-points may change the gradient by up to a quarter, or by 0.04 × 10²¹ V/m² where it is small."]}, "run_times": {"this_property": ["Our DFT code, r²SCAN single point with electric field gradients, 2 runs (6 atoms): 18 s (1,920 k-points) and 26 s (3,888 k-points) on 16 vCPUs.", "Our DFT code, r²SCAN single point (6 atoms, 972 k-points): 52 s on 4 vCPUs (Intel Xeon).", "Together these used 15 vCPU-minutes."]}}